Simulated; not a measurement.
{"formula": "BaVO3", "space_group": "Pm-3m", "property": "a calculation that gave no result", "of": {"calculation": "a core-hole calculation", "settings": {"element": "V", "functional": "hse06"}}, "method": {"name": "a core-hole calculation in HSE06, for the crystal as relaxed in r²SCAN+U (U = 1 eV on V)", "program": "dft"}, "notes": ["The remaining notes are on the crystal's structure and ground state.", "A real form can lie above another if it is made at high pressure or temperature. DFT can also misrank two forms, as r²SCAN puts rutile above anatase, and hcp Co above bcc.", "r²SCAN+U can choose the wrong magnetic order, or give one to a crystal that really has none.", "A U can give moments to a compound with one d electron that really has none, as it does the metal SrVO₃, and VO₂, whose ions really pair."], "caution": "The crystal's structure or ground state is in some doubt; see the notes after the results.", "structure": {"cell": {"a": 3.939}, "sites": [["Ba", "1a", 0, 0, 0], ["V", "1b", 0.5, 0.5, 0.5], ["O", "3c", 0, 0.5, 0.5]], "relaxed_in": "r²SCAN+U (U = 1 eV on V)", "starting_structure": "a calculated one from the Materials Project"}, "ground_state": {"method": "r²SCAN+U", "program": "dft", "energy_above_hull_meV_per_atom": 95, "magnetic_order": "ferromagnetic"}, "notes_on_the_results": {"notes": ["The DFT code gave no binding energy, since with the hole the supercell's moments or occupations changed by more than it allows for a hole.", "The remaining notes are on the crystal's structure and ground state.", "Another structure of this formula, one from the Materials Project in space group C2, lies 29 meV per atom below the crystal.", "The lowest calculated mixture of competing phases rests on the fitted energy of V, with which that metal's compounds are usually off by 0.1 eV for each of its atoms, and seldom by over 0.3. Alloys and other metal-rich compounds of V are left out in r²SCAN+U, and one of them might lower the mixture.", "The V ions lie on a symmetry axis and, by a rough count from the net moment, may have their d level partly filled, and no run started from a Jahn–Teller distortion that alternates from ion to ion. So r²SCAN+U could have missed a gap that needs such a distortion, or an order of the orbitals or charges.", "The crystal comes out as a metal with its U, which suits insulators: a U favours moments, and an order of charges or orbitals that would open a gap can be missed."]}, "run_times": {"this_calculation": ["HSE06 single point (5 atoms, 432 k-points, spin-polarised): 60 s on 16 vCPUs (AMD EPYC).", "HSE06 ΔSCF core-level binding energy from a ground state and a core-hole run, with its final state rejected (40 atoms, 54 k-points, spin-polarised): 39 min on 16 vCPUs (AMD EPYC).", "Together these used 11 vCPU-hours."]}}